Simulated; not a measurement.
{"formula": "Cs2Ca3Cl8", "space_group": "C2/m", "property": "spin–orbit splittings at the band edges", "method": {"name": "r²SCAN with spin–orbit coupling", "program": "dft", "known_error": "In our tests on 11 semiconductors with no atom heavier than tellurium, r²SCAN's split-off energies were typically 5% under the measured ones (in Carrier and Wei, arXiv:cond-mat/0403409), while its gaps are usually too narrow, and its spin splittings have had only one test against measurement (Sakano et al., arXiv:1205.3005)."}, "notes": ["The bands, and so the gap, were made self-consistent with spin–orbit coupling, with no atom moved.", "The crystal has an inversion, which with time reversal keeps every level twofold, so no band's spins are split.", "Coordinates of k are in the reciprocal axes of the conventional cell.", "The remaining notes are on the crystal's structure and ground state.", "The gap of a halide in r²SCAN+rVV10 is typically 25 to 35% too narrow, by our tests."], "structure": {"cell": {"a": 16.359, "b": 8.241, "c": 7.076, "beta": 108.06}, "sites": [["Cs", "4i", 0.2675, 0, 0.83], ["Ca", "2a", 0, 0, 0], ["Ca", "4h", 0, 0.2586, 0.5], ["Cl", "4i", 0.0928, 0, 0.4002], ["Cl", "4i", 0.3931, 0, 0.5308], ["Cl", "8j", 0.0956, 0.226, 0.888]], "relaxed_in": "r²SCAN+rVV10", "starting_structure": "a calculated one from the Alexandria database"}, "values": {"r²SCAN_gap_without_the_coupling_eV": 5.94, "r²SCAN_gap_with_the_coupling_eV": 5.93, "valence_top_at": "zone-boundary point k = (0.5, 0.5, −0.5)", "conduction_bottom_at": "Γ", "valence_spin_splitting_meV": 0, "valence_spin_splitting_coefficient_α_eV_Å": 0, "conduction_spin_splitting_meV": 0, "conduction_spin_splitting_coefficient_α_eV_Å": 0}, "ground_state": {"method": "r²SCAN+rVV10", "program": "dft", "energy_above_hull_meV_per_atom": 57, "magnetic_order": "none"}, "notes_on_the_results": {"notes": ["Without the coupling, neither edge is a threefold level that lies clear of the other bands, so no split-off energy is given."]}, "run_times": {"this_property": ["r²SCAN single point, 2 runs (13 atoms): 18 s (24 k-points) and 44 s (84 k-points) on 4 vCPUs (Intel Xeon).", "r²SCAN single point with band energies (13 atoms, 24 k-points, bands at 65 k-points): 21 s on 16 vCPUs (Intel Xeon).", "r²SCAN single point with band energies (13 atoms, 24 k-points, bands at 28 k-points): 26 s on 4 vCPUs (Intel Xeon).", "r²SCAN+SOC single point with band energies (13 atoms, 24 k-points, with a search for the band edges over many further k-points): 16 s on 16 vCPUs (AMD EPYC).", "Together these used 16 vCPU-minutes."]}}